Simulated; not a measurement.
{"material": "amorphous Ti₀.₈Zr₀.₂O₂ on Ge", "family": "amorphous insulators on silicon, germanium and other cubic channels", "design": {"channel": "Ge", "host": "Ti", "guest": "Zr", "share": 0.2, "nitrogen": 0}, "what": "one periodic stack of amorphous Ti₀.₈Zr₀.₂O₂ and Ge(001), with two interfaces", "formula": "Ti32Zr8Ge88O96", "method": "A stack is periodic, with two abrupt interfaces on Ge(001), and has no native oxide, interlayer, hydrogen or fixed charge. The insulator has just enough extra anions to take the electrons of the faces' cut bonds. The insulator was melted and quenched between the faces by the learned potential PET-MAD, with every mass set to 25 u, under restraints that keep the channel whole, its back bonds free of anions, the anions apart and the film unpolarised. Then r²SCAN relaxed it for up to about eight steps at one k-point, with the channel's inner planes held, and lined up the two sides by the potentials at their atoms. The insulator's edges are medians over 6 cells of the glass alone, which PET-MAD quenched and r²SCAN relaxed. They are from PBE0 with 1/ε∞ of exact exchange, in one snapshot of PET-MAD's zero-point and 300 K vibrations. The channel's edges are HSE06's at r²SCAN's lattice, with the valence edge raised as spin–orbit coupling raises r²SCAN's. The code is our DFT code, but for the channel's lattice and spin–orbit shift and the glass's ε∞, which are VASP's.", "check_against_measurements": {"summary": "This method failed its check, against internal photoemission from one group on 12 channels and photoemission from seven groups on silicon. Between channels, a change in the insulator's conduction edge over the channel's valence edge was 0.68 eV off (root mean square), where 0.5 was allowed and predicting no change gives 0.70. A change of insulator was 0.69 eV off for electrons, against 0.64, and 0.87 for holes, against 0.92. Without silica, both were about twice as far off as predicting no change. Against internal photoemission, the conduction edges of insulators other than silica lay 0.5 eV too low on silicon, on average, and 0.5 eV too high on germanium. Barriers for holes were 0.7 eV too high on average, and Al₂O₃'s and HfO₂'s on silicon 0.9 to 2.3 eV too high. Nine of the alloy channels weren't compared, SiGe among them. The channel's gap, which the barrier for electrons subtracts, is unchecked, as are the density, the permittivity and the bonds.", "properties": {}}, "caveats": ["The potential feels no long-range field, and it sets where the ions near the interface end up, and so the interface's dipole. Melting eight pairs again in r²SCAN moved their mean barriers by up to 0.7 eV, and the standard errors leave that out.", "A stack has a gap if r²SCAN gives it over 0.3 eV at its one k-point. The others are averaged in, and the mean is unsound if they are the majority.", "By our own rule, a cell is partly crystallised if its cations' strongest Bragg peak is over half a perfect crystal's. Glassy ones have 0.15 to 0.4 of it, and some lie between.", "The hybrid's gaps of these glasses can miss those of real films by about 2 eV either way. Silica's is 9.9 eV against a measured 8.9 (Afanas'ev and Stesmans, 2000)."], "this_stack": {"electron_barrier_ev": 1.315, "hole_barrier_ev": 2.848, "r2scan_gap_at_one_k_point_ev": 0.879}, "mean_of_all_stacks": {"electron_barrier_ev": 1.219, "hole_barrier_ev": 2.943, "percent_with_a_gap": 90.0}, "partly_crystallised": false, "strongest_bragg_peak_of_the_cations": 0.229, "mean_atom_of_the_channel_faces": {"bonds_to_insulator_anions": 2.062, "bonds_to_insulator_cations": 0.062, "bonds_along_the_face": 0.0, "share_with_under_four_bonds": 0.0}, "largest_force_left_ev_angstrom": 0.129, "quench_ps": 14.4, "structure_from_learned_potential": {"lattice_angstrom": [[11.361, 0.0, 0.0], [0.0, 11.361, 0.0], [0.0, 0.0, 30.352]], "sites_fractional": [["Ge", 0.0149, 0.0228, 0.4595], ["Ge", 0.2217, 0.2233, 0.4721], ["Ge", 0.0049, 0.5169, 0.4727], ["Ge", 0.2274, 0.7181, 0.4744], ["Ge", 0.5335, 0.0173, 0.4673], ["Ge", 0.7432, 0.2465, 0.4703], ["Ge", 0.5077, 0.5292, 0.47], ["Ge", 0.7289, 0.7294, 0.465], ["Ge", 0.1218, 0.3753, 0.4259], ["Ge", 0.374, 0.1219, 0.426], ["Ge", 0.1324, 0.8702, 0.4246], ["Ge", 0.3676, 0.627, 0.4215], ["Ge", 0.621, 0.3818, 0.4257], ["Ge", 0.8771, 0.1395, 0.418], ["Ge", 0.6333, 0.8787, 0.4186], ["Ge", 0.8737, 0.6214, 0.4213], ["Ge", 0.0042, 0.2597, 0.3739], ["Ge", 0.2537, 0.9973, 0.3766], ["Ge", 0.0007, 0.7513, 0.3765], ["Ge", 0.2477, 0.4972, 0.3762], ["Ge", 0.4977, 0.2511, 0.378], ["Ge", 0.7553, 0.0049, 0.3735], ["Ge", 0.4983, 0.7526, 0.3755], ["Ge", 0.7479, 0.4976, 0.3754], ["Ge", 0.125, 0.125, 0.3275], ["Ge", 0.375, 0.375, 0.3275], ["Ge", 0.125, 0.625, 0.3275], ["Ge", 0.375, 0.875, 0.3275], ["Ge", 0.625, 0.125, 0.3275], ["Ge", 0.875, 0.375, 0.3275], ["Ge", 0.625, 0.625, 0.3275], ["Ge", 0.875, 0.875, 0.3275], ["Ge", 0.0, 0.0, 0.2807], ["Ge", 0.25, 0.25, 0.2807], ["Ge", 0.0, 0.5, 0.2807], ["Ge", 0.25, 0.75, 0.2807], ["Ge", 0.5, 0.0, 0.2807], ["Ge", 0.75, 0.25, 0.2807], ["Ge", 0.5, 0.5, 0.2807], ["Ge", 0.75, 0.75, 0.2807], ["Ge", 0.125, 0.375, 0.2339], ["Ge", 0.375, 0.125, 0.2339], ["Ge", 0.125, 0.875, 0.2339], ["Ge", 0.375, 0.625, 0.2339], ["Ge", 0.625, 0.375, 0.2339], ["Ge", 0.875, 0.125, 0.2339], ["Ge", 0.625, 0.875, 0.2339], ["Ge", 0.875, 0.625, 0.2339], ["Ge", 0.0, 0.25, 0.1872], ["Ge", 0.25, 0.0, 0.1872], ["Ge", 0.0, 0.75, 0.1872], ["Ge", 0.25, 0.5, 0.1872], ["Ge", 0.5, 0.25, 0.1872], ["Ge", 0.75, 0.0, 0.1872], ["Ge", 0.5, 0.75, 0.1872], ["Ge", 0.75, 0.5, 0.1872], ["Ge", 0.125, 0.125, 0.1404], ["Ge", 0.375, 0.375, 0.1404], ["Ge", 0.125, 0.625, 0.1404], ["Ge", 0.375, 0.875, 0.1404], ["Ge", 0.625, 0.125, 0.1404], ["Ge", 0.875, 0.375, 0.1404], ["Ge", 0.625, 0.625, 0.1404], ["Ge", 0.875, 0.875, 0.1404], ["Ge", 0.0023, 0.9989, 0.0902], ["Ge", 0.2455, 0.252, 0.095], ["Ge", 0.0032, 0.5016, 0.0927], ["Ge", 0.247, 0.7478, 0.0899], ["Ge", 0.5041, 0.9991, 0.0922], ["Ge", 0.7559, 0.2401, 0.0925], ["Ge", 0.5018, 0.5024, 0.0921], ["Ge", 0.7384, 0.7603, 0.0928], ["Ge", 0.1228, 0.3668, 0.0453], ["Ge", 0.3678, 0.122, 0.052], ["Ge", 0.1229, 0.8746, 0.0404], ["Ge", 0.3764, 0.6241, 0.0421], ["Ge", 0.6281, 0.3669, 0.0497], ["Ge", 0.8798, 0.1201, 0.0396], ["Ge", 0.6256, 0.8852, 0.0386], ["Ge", 0.8698, 0.6365, 0.052], ["Ge", 0.9768, 0.269, 0.9868], ["Ge", 0.2668, 0.997, 0.9978], ["Ge", 0.9685, 0.7633, 0.9982], ["Ge", 0.2798, 0.4634, 0.9979], ["Ge", 0.4814, 0.2549, 0.0074], ["Ge", 0.7742, 0.9839, 0.9831], ["Ge", 0.4699, 0.7805, 0.9952], ["Ge", 0.7751, 0.482, 0.0095], ["O", 0.6047, 0.9669, 0.6359], ["O", 0.1116, 0.1196, 0.4903], ["O", 0.0906, 0.5387, 0.8748], ["O", 0.3682, 0.8904, 0.9757], ["O", 0.8554, 0.5277, 0.7047], ["O", 0.7365, 0.8391, 0.5899], ["Ti", 0.7844, 0.7871, 0.7611], ["O", 0.0054, 0.1706, 0.7891], ["O", 0.1512, 0.716, 0.7106], ["O", 0.3613, 0.8386, 0.6957], ["O", 0.2017, 0.0795, 0.8505], ["Zr", 0.5262, 0.1412, 0.6469], ["O", 0.5169, 0.9335, 0.515], ["O", 0.0316, 0.1591, 0.8846], ["O", 0.8333, 0.5717, 0.6062], ["O", 0.721, 0.0257, 0.5502], ["O", 0.8126, 0.6401, 0.7934], ["O", 0.354, 0.2326, 0.8094], ["O", 0.6818, 0.6673, 0.7338], ["Ti", 0.9766, 0.9797, 0.6264], ["O", 0.4367, 0.3249, 0.6104], ["Ti", 0.8729, 0.1362, 0.8951], ["O", 0.4009, 0.9154, 0.8483], ["O", 0.4907, 0.0476, 0.7058], ["O", 0.6033, 0.6476, 0.4815], ["O", 0.9081, 0.9872, 0.8619], ["O", 0.8697, 0.2205, 0.9465], ["O", 0.7226, 0.3469, 0.7486], ["O", 0.7011, 0.5042, 0.9594], ["O", 0.5294, 0.2975, 0.5344], ["Ti", 0.0926, 0.7757, 0.7651], ["O", 0.9309, 0.803, 0.7468], ["Ti", 0.6434, 0.0575, 0.7416], ["O", 0.7743, 0.2785, 0.5278], ["Zr", 0.5586, 0.1599, 0.9045], ["Ti", 0.35, 0.0834, 0.8281], ["O", 0.6733, 0.7182, 0.6521], ["Ti", 0.1858, 0.4483, 0.6304], ["O", 0.7415, 0.8646, 0.8135], ["O", 0.9141, 0.4202, 0.9885], ["Ti", 0.7257, 0.8725, 0.6574], ["Ti", 0.6374, 0.1909, 0.5558], ["O", 0.7707, 0.0876, 0.7728], ["O", 0.5849, 0.0488, 0.8517], ["Ti", 0.4543, 0.562, 0.7815], ["O", 0.4046, 0.4129, 0.7623], ["Ti", 0.0711, 0.2985, 0.7264], ["O", 0.2951, 0.7396, 0.5253], ["Ti", 0.331, 0.7715, 0.8342], ["O", 0.0676, 0.4129, 0.6842], ["Zr", 0.3739, 0.6567, 0.5751], ["O", 0.0616, 0.5428, 0.6199], ["Ti", 0.8341, 0.908, 0.5401], ["O", 0.2668, 0.7831, 0.7819], ["O", 0.2124, 0.0889, 0.9558], ["O", 0.1118, 0.6203, 0.4901], ["Ti", 0.2791, 0.3727, 0.8065], ["O", 0.379, 0.35, 0.9784], ["O", 0.6924, 0.1412, 0.6895], ["O", 0.4373, 0.6375, 0.7253], ["O", 0.2884, 0.7058, 0.6281], ["O", 0.0893, 0.3164, 0.9465], ["O", 0.2446, 0.3627, 0.87], ["Ti", 0.5537, 0.3349, 0.7452], ["O", 0.4298, 0.5469, 0.8981], ["Ti", 0.7223, 0.4443, 0.9051], ["O", 0.3875, 0.1565, 0.8911], ["Zr", 0.841, 0.2444, 0.7864], ["Ti", 0.9319, 0.4947, 0.6526], ["O", 0.2911, 0.4904, 0.5826], ["O", 0.0776, 0.9216, 0.7977], ["O", 0.2589, 0.704, 0.88], ["Ti", 0.0436, 0.0503, 0.8272], ["O", 0.71, 0.898, 0.7177], ["O", 0.5193, 0.0884, 0.5778], ["Ti", 0.5684, 0.9003, 0.8353], ["O", 0.3136, 0.0263, 0.7732], ["O", 0.3201, 0.5381, 0.8204], ["O", 0.8728, 0.8626, 0.9682], ["O", 0.9674, 0.9242, 0.5707], ["Ti", 0.4557, 0.4295, 0.6542], ["O", 0.1741, 0.2928, 0.6169], ["Ti", 0.2931, 0.6965, 0.6876], ["O", 0.6905, 0.5071, 0.5495], ["Zr", 0.6757, 0.6635, 0.5853], ["O", 0.5402, 0.925, 0.7735], ["O", 0.8823, 0.4681, 0.8937], ["O", 0.6241, 0.3172, 0.8977], ["O", 0.8657, 0.3613, 0.6256], ["O", 0.6319, 0.1363, 0.4838], ["O", 0.8091, 0.2221, 0.852], ["Ti", 0.2071, 0.1553, 0.6472], ["O", 0.5639, 0.193, 0.7679], ["Ti", 0.5433, 0.6606, 0.8913], ["O", 0.4916, 0.2898, 0.6897], ["O", 0.0597, 0.6542, 0.798], ["Ti", 0.2741, 0.5397, 0.8844], ["O", 0.4396, 0.5144, 0.5231], ["O", 0.5492, 0.1575, 0.97], ["O", 0.3106, 0.4904, 0.6708], ["Ti", 0.3925, 0.3682, 0.5516], ["O", 0.8867, 0.8813, 0.6579], ["O", 0.4848, 0.7043, 0.8297], ["Zr", 0.0328, 0.4975, 0.9339], ["O", 0.7464, 0.0274, 0.9262], ["O", 0.7766, 0.756, 0.5198], ["O", 0.5967, 0.4975, 0.7839], ["Ti", 0.58, 0.6286, 0.6911], ["Ti", 0.8044, 0.8562, 0.8714], ["O", 0.5935, 0.4738, 0.6941], ["O", 0.6392, 0.8195, 0.8832], ["O", 0.2825, 0.2888, 0.5196], ["Ti", 0.8231, 0.4403, 0.5641], ["Ti", 0.5866, 0.9341, 0.5717], ["O", 0.8994, 0.9477, 0.4872], ["O", 0.8925, 0.1166, 0.6312], ["O", 0.3523, 0.1121, 0.6407], ["O", 0.2206, 0.5158, 0.9466], ["O", 0.5269, 0.7159, 0.9477], ["Zr", 0.9401, 0.5735, 0.8358], ["O", 0.5159, 0.5707, 0.6243], ["O", 0.5251, 0.7656, 0.5749], ["O", 0.6637, 0.5673, 0.8755], ["O", 0.9335, 0.4707, 0.5217], ["O", 0.1234, 0.0191, 0.6401], ["Ti", 0.7687, 0.5118, 0.7557], ["Ti", 0.8154, 0.224, 0.6609], ["O", 0.9108, 0.2505, 0.712], ["O", 0.0097, 0.6544, 0.9604], ["O", 0.6727, 0.2325, 0.6127], ["O", 0.8827, 0.4332, 0.7954], ["Zr", 0.2019, 0.2031, 0.9048], ["Ti", 0.4074, 0.944, 0.7372], ["O", 0.8854, 0.7283, 0.8705], ["O", 0.1476, 0.3659, 0.7746], ["O", 0.174, 0.1989, 0.7043]]}, "structure_after_r2scan": {"lattice_angstrom": [[11.361, 0.0, 0.0], [0.0, 11.361, 0.0], [0.0, 0.0, 30.352]], "sites_fractional": [["Ge", 0.0203, 0.0214, 0.4588], ["Ge", 0.2264, 0.2186, 0.4704], ["Ge", 0.0093, 0.5126, 0.4704], ["Ge", 0.2312, 0.7124, 0.4751], ["Ge", 0.5363, 0.0111, 0.4662], ["Ge", 0.7464, 0.2383, 0.4684], ["Ge", 0.5125, 0.525, 0.4687], ["Ge", 0.7313, 0.7239, 0.4631], ["Ge", 0.1256, 0.3712, 0.4255], ["Ge", 0.3771, 0.1177, 0.4257], ["Ge", 0.1354, 0.8666, 0.4254], ["Ge", 0.3697, 0.6226, 0.4217], ["Ge", 0.6249, 0.3771, 0.426], ["Ge", 0.8816, 0.1356, 0.4172], ["Ge", 0.6357, 0.8755, 0.418], ["Ge", 0.8759, 0.6171, 0.4204], ["Ge", 0.0049, 0.2592, 0.3728], ["Ge", 0.2535, 0.9956, 0.376], ["Ge", 0.0017, 0.7505, 0.3761], ["Ge", 0.2479, 0.4964, 0.3752], ["Ge", 0.4986, 0.2497, 0.3774], ["Ge", 0.7557, 0.0041, 0.3728], ["Ge", 0.4982, 0.7507, 0.375], ["Ge", 0.7477, 0.4955, 0.3745], ["Ge", 0.125, 0.125, 0.3275], ["Ge", 0.375, 0.375, 0.3275], ["Ge", 0.125, 0.625, 0.3275], ["Ge", 0.375, 0.875, 0.3275], ["Ge", 0.625, 0.125, 0.3275], ["Ge", 0.875, 0.375, 0.3275], ["Ge", 0.625, 0.625, 0.3275], ["Ge", 0.875, 0.875, 0.3275], ["Ge", 0.0, 0.0, 0.2807], ["Ge", 0.25, 0.25, 0.2807], ["Ge", 0.0, 0.5, 0.2807], ["Ge", 0.25, 0.75, 0.2807], ["Ge", 0.5, 0.0, 0.2807], ["Ge", 0.75, 0.25, 0.2807], ["Ge", 0.5, 0.5, 0.2807], ["Ge", 0.75, 0.75, 0.2807], ["Ge", 0.125, 0.375, 0.2339], ["Ge", 0.375, 0.125, 0.2339], ["Ge", 0.125, 0.875, 0.2339], ["Ge", 0.375, 0.625, 0.2339], ["Ge", 0.625, 0.375, 0.2339], ["Ge", 0.875, 0.125, 0.2339], ["Ge", 0.625, 0.875, 0.2339], ["Ge", 0.875, 0.625, 0.2339], ["Ge", 0.0, 0.25, 0.1872], ["Ge", 0.25, 0.0, 0.1872], ["Ge", 0.0, 0.75, 0.1872], ["Ge", 0.25, 0.5, 0.1872], ["Ge", 0.5, 0.25, 0.1872], ["Ge", 0.75, 0.0, 0.1872], ["Ge", 0.5, 0.75, 0.1872], ["Ge", 0.75, 0.5, 0.1872], ["Ge", 0.125, 0.125, 0.1404], ["Ge", 0.375, 0.375, 0.1404], ["Ge", 0.125, 0.625, 0.1404], ["Ge", 0.375, 0.875, 0.1404], ["Ge", 0.625, 0.125, 0.1404], ["Ge", 0.875, 0.375, 0.1404], ["Ge", 0.625, 0.625, 0.1404], ["Ge", 0.875, 0.875, 0.1404], ["Ge", 0.9997, 1.0, 0.0905], ["Ge", 0.2437, 0.2535, 0.0953], ["Ge", 0.0026, 0.5018, 0.0928], ["Ge", 0.2462, 0.7476, 0.0903], ["Ge", 0.5037, 0.9996, 0.093], ["Ge", 0.754, 0.2413, 0.0928], ["Ge", 0.5008, 0.5038, 0.0926], ["Ge", 0.7388, 0.76, 0.0932], ["Ge", 0.1214, 0.3683, 0.0446], ["Ge", 0.3671, 0.1232, 0.0531], ["Ge", 0.1205, 0.8741, 0.041], ["Ge", 0.3747, 0.6239, 0.042], ["Ge", 0.6264, 0.3691, 0.0497], ["Ge", 0.8777, 0.1229, 0.0395], ["Ge", 0.6232, 0.8845, 0.0389], ["Ge", 0.8692, 0.6362, 0.0516], ["Ge", 0.9786, 0.2702, 0.9883], ["Ge", 0.267, 0.9951, 0.0003], ["Ge", 0.9653, 0.7639, 0.998], ["Ge", 0.2769, 0.4647, 0.9982], ["Ge", 0.478, 0.2577, 0.0087], ["Ge", 0.7696, 0.9859, 0.9852], ["Ge", 0.4688, 0.7806, 0.9966], ["Ge", 0.7727, 0.4839, 0.0093], ["O", 0.6063, 0.9529, 0.634], ["O", 0.1158, 0.1177, 0.4898], ["O", 0.0888, 0.5305, 0.8745], ["O", 0.3683, 0.8909, 0.9771], ["O", 0.861, 0.5117, 0.7026], ["O", 0.742, 0.827, 0.589], ["Ti", 0.785, 0.7762, 0.7599], ["O", 0.0068, 0.1487, 0.7927], ["O", 0.1416, 0.7188, 0.7097], ["O", 0.335, 0.8697, 0.6954], ["O", 0.213, 0.093, 0.8504], ["Zr", 0.5343, 0.1294, 0.6446], ["O", 0.523, 0.9228, 0.5135], ["O", 0.0361, 0.1387, 0.8883], ["O", 0.8387, 0.5573, 0.6046], ["O", 0.727, 0.0136, 0.5501], ["O", 0.8183, 0.6284, 0.7893], ["O", 0.3856, 0.2422, 0.8147], ["O", 0.6836, 0.6539, 0.7311], ["Ti", 0.9847, 0.963, 0.626], ["O", 0.4542, 0.3032, 0.6069], ["Ti", 0.8739, 0.1273, 0.8969], ["O", 0.3918, 0.9142, 0.8487], ["O", 0.4992, 0.0415, 0.7047], ["O", 0.6047, 0.6458, 0.4804], ["O", 0.9063, 0.9758, 0.8638], ["O", 0.8776, 0.2152, 0.9469], ["O", 0.7244, 0.3371, 0.7488], ["O", 0.6987, 0.5109, 0.9594], ["O", 0.5412, 0.2874, 0.5304], ["Ti", 0.0933, 0.7709, 0.7661], ["O", 0.9337, 0.8066, 0.7506], ["Ti", 0.651, 0.0439, 0.7394], ["O", 0.7828, 0.2687, 0.5257], ["Zr", 0.5677, 0.1562, 0.9078], ["Ti", 0.3707, 0.0917, 0.8335], ["O", 0.6792, 0.706, 0.6503], ["Ti", 0.195, 0.4241, 0.6289], ["O", 0.7354, 0.8526, 0.8112], ["O", 0.9086, 0.4195, 0.9868], ["Ti", 0.7298, 0.8603, 0.6554], ["Ti", 0.6457, 0.1778, 0.5536], ["O", 0.7716, 0.0807, 0.7729], ["O", 0.5625, 0.0495, 0.8505], ["Ti", 0.4478, 0.5485, 0.7766], ["O", 0.3997, 0.4058, 0.7565], ["Ti", 0.0785, 0.2842, 0.7238], ["O", 0.2962, 0.7252, 0.5276], ["Ti", 0.3248, 0.7732, 0.832], ["O", 0.0759, 0.398, 0.6824], ["Zr", 0.3798, 0.644, 0.5767], ["O", 0.0709, 0.5229, 0.6171], ["Ti", 0.8408, 0.8962, 0.5391], ["O", 0.2787, 0.7722, 0.7758], ["O", 0.2128, 0.0869, 0.9581], ["O", 0.1111, 0.6187, 0.4891], ["Ti", 0.2841, 0.3624, 0.8071], ["O", 0.375, 0.3505, 0.979], ["O", 0.7052, 0.1234, 0.687], ["O", 0.4347, 0.6415, 0.7208], ["O", 0.3098, 0.6914, 0.6339], ["O", 0.0888, 0.3166, 0.946], ["O", 0.2441, 0.3591, 0.8697], ["Ti", 0.5554, 0.3238, 0.7447], ["O", 0.4253, 0.547, 0.8992], ["Ti", 0.7196, 0.4485, 0.9055], ["O", 0.3916, 0.1576, 0.8959], ["Zr", 0.8477, 0.2349, 0.7871], ["Ti", 0.9397, 0.4816, 0.6492], ["O", 0.3052, 0.4747, 0.5838], ["O", 0.0979, 0.9036, 0.8067], ["O", 0.251, 0.6958, 0.875], ["Ti", 0.055, 0.0401, 0.832], ["O", 0.7101, 0.885, 0.7162], ["O", 0.5258, 0.0787, 0.5752], ["Ti", 0.5604, 0.8935, 0.8356], ["O", 0.3267, 0.0425, 0.7765], ["O", 0.3257, 0.5249, 0.8193], ["O", 0.8692, 0.8667, 0.9694], ["O", 0.9726, 0.9041, 0.5714], ["Ti", 0.4651, 0.4103, 0.6508], ["O", 0.1788, 0.2708, 0.6138], ["Ti", 0.2923, 0.721, 0.6927], ["O", 0.7001, 0.4983, 0.5455], ["Zr", 0.6843, 0.6511, 0.5829], ["O", 0.5404, 0.9196, 0.7734], ["O", 0.8784, 0.4676, 0.8928], ["O", 0.6306, 0.3145, 0.8999], ["O", 0.8757, 0.3473, 0.6237], ["O", 0.6407, 0.1242, 0.4831], ["O", 0.8131, 0.2112, 0.8526], ["Ti", 0.2126, 0.1344, 0.645], ["O", 0.5672, 0.1816, 0.7651], ["Ti", 0.5359, 0.66, 0.892], ["O", 0.5089, 0.2761, 0.6871], ["O", 0.0649, 0.6428, 0.7959], ["Ti", 0.2697, 0.5336, 0.8839], ["O", 0.4475, 0.5056, 0.5223], ["O", 0.5482, 0.1598, 0.9722], ["O", 0.3192, 0.443, 0.6695], ["Ti", 0.4062, 0.3563, 0.5491], ["O", 0.8904, 0.8703, 0.6585], ["O", 0.4813, 0.7133, 0.8324], ["Zr", 0.0284, 0.4963, 0.9344], ["O", 0.7348, 0.0375, 0.9292], ["O", 0.7838, 0.747, 0.5179], ["O", 0.5898, 0.4894, 0.7834], ["Ti", 0.5784, 0.6195, 0.6877], ["Ti", 0.8048, 0.845, 0.8674], ["O", 0.5933, 0.4663, 0.6945], ["O", 0.6409, 0.825, 0.8832], ["O", 0.2925, 0.2822, 0.5175], ["Ti", 0.8297, 0.4261, 0.5606], ["Ti", 0.5913, 0.9219, 0.5696], ["O", 0.9071, 0.9499, 0.489], ["O", 0.9093, 0.1053, 0.6306], ["O", 0.3599, 0.0999, 0.6396], ["O", 0.2178, 0.5162, 0.9463], ["O", 0.5247, 0.7204, 0.9477], ["Zr", 0.9424, 0.5621, 0.8336], ["O", 0.5259, 0.5555, 0.6223], ["O", 0.5319, 0.7513, 0.5735], ["O", 0.6573, 0.5679, 0.8749], ["O", 0.9401, 0.4612, 0.5197], ["O", 0.1353, 0.9945, 0.6371], ["Ti", 0.7701, 0.5013, 0.7516], ["Ti", 0.8252, 0.2096, 0.6593], ["O", 0.9178, 0.2376, 0.7125], ["O", 0.0048, 0.6555, 0.9593], ["O", 0.6861, 0.2167, 0.6107], ["O", 0.8858, 0.4213, 0.7944], ["Zr", 0.2042, 0.2003, 0.9077], ["Ti", 0.4065, 0.9541, 0.7394], ["O", 0.8847, 0.7164, 0.8666], ["O", 0.1534, 0.3425, 0.7742], ["O", 0.1748, 0.1768, 0.7018]]}, "definitions": "The barrier for holes is the channel's valence edge less the insulator's, and that for electrons is the insulator's conduction edge less the channel's. By our own rule, the glass's valence edge passes over one filled level for every 20 anions, which in oxides usually puts it 0.2 to 0.7 eV under the highest, and with nitrogen can put it further. Its conduction edge passes over up to as many empty levels that are spread over fewer than ten atoms.", "run_times": ["r²SCAN and HSE06 on the channel's crystal in our DFT code (8 atoms): 44 s on 16 vCPUs (Intel Xeon).", "melt, quench and vibrations of the glass with PET-MAD, 6 runs (105 atoms): 916 to 2,461 s each on 4 vCPUs (AMD EPYC, Intel Xeon).", "r²SCAN relaxation of the glass in our DFT code, 6 runs (105 atoms): 199 to 940 s each on 16 vCPUs (AMD EPYC, Intel Xeon).", "levels of the glass in our DFT code, once with HSE06 and twice with dielectric-dependent PBE0, 6 runs (105 atoms): 274 to 733 s each on 16 vCPUs (AMD EPYC, Intel Xeon).", "melt and quench of the insulator on the channel with PET-MAD, 10 runs (224 atoms): 957 to 1,257 s each on 16 vCPUs (AMD EPYC).", "r²SCAN relaxation of the stack in our DFT code, 10 runs (224 atoms): 175 to 385 s each on 16 vCPUs (AMD EPYC, Intel Xeon)."]}